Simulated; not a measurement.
{"formula": "NbPd2Au6", "space_group": "C2/m", "property": "relaxed structure and formation energy", "method": {"name": "r²SCAN", "program": "our DFT code", "known_error": "On alloys and other crystals with few anions or none in our tests, it missed measured formation enthalpies by 0.05 eV per atom and volumes by 1.5% on average. Its competing phases and elements may have used any of our builds. Put on one zero, their energies agreed within 0.13 meV per atom in nine of ten, but about one magnetic run in fifty ended in another state."}, "notes": ["A learned potential took the relaxation's first steps, and DFT finished it. No distortion of lower symmetry was looked for, except any that an order of spins or orbitals brings, so the crystal may be unstable against one.", "The values with spin–orbit coupling rest on a further run, with no atom moved. All the others leave it out. In our tests on six compounds, our DFT code and VASP differed by 0.01 eV per atom on average in the coupling's effect on the formation energy.", "The hull is built from a list of measured and predicted phases of these elements, in the same method. Most of those were relaxed by a learned potential and then loosely by DFT, which in a few left the potential's cell as it was.", "In our tests the cohesive energies of 22 transition metals missed by 0.4 eV per atom on average, and a compound carries its elements' errors in proportion.", "The states at the Fermi level are averaged over about 0.1 eV.", "A label such as Au1 counts that element's sites, in the structure's order.", "The formation energy is relative to bcc Nb, fcc Pd (ferromagnetic in r²SCAN, unlike the real metal; the moments lower that metal by about 10 meV per Pd atom) and fcc Au.", "Our list of phases has no other structure of this formula, so none was compared."], "values": {"formation_energy_eV_per_atom": -0.131, "energy_above_hull_meV_per_atom": 49, "cohesive_energy_eV_per_atom": 4.04, "band_gap_eV": 0.0, "states_at_fermi_level_per_eV_per_atom": 0.61, "unenhanced_sommerfeld_coefficient_mJ_per_K2_per_mol_of_atoms": 1.44, "density_g_per_cm3": 16.25, "volume_Å3_per_atom": 16.89, "magnetic_order": "none", "formation_energy_with_spin_orbit_eV_per_atom": -0.145, "band_gap_with_spin_orbit_eV": 0.0, "states_at_fermi_level_with_spin_orbit_per_eV_per_atom": 0.61, "dimensions_of_bonding": 3, "is_polar": false, "nearest_neighbours_Å": {"Nb–Pd": 2.8, "Pd–Au": 2.81, "Nb–Au": 2.82, "Au–Au": 2.83}, "neighbours": {"Nb": "4 Pd at 2.80 Å and 8 Au (4 at 2.82, 2 at 2.88 and 2 at 2.89 Å) [cuboctahedron]", "Pd": "2 Nb at 2.80 Å, 9 Au at 2.81 to 3.02 Å and 1 Pd at 2.96 Å [cuboctahedron]", "Au1": "4 Pd (2 at 2.81 and 2 at 2.92 Å), 7 Au at 2.85 to 2.95 Å and 1 Nb at 2.88 Å [cuboctahedron]", "Au2": "8 Au at 2.83 to 3.06 Å, 3 Pd (2 at 2.87 and 1 at 3.02 Å) and 1 Nb at 2.89 Å [cuboctahedron]", "Au3": "2 Nb at 2.82 Å, 2 Pd at 2.82 and 2.84 Å and 8 Au at 2.83 to 3.06 Å [cuboctahedron]"}, "shortest_distances_of_other_pairs_Å": {"Nb–Nb": 3.95}, "lowest_mixture_of_other_formulas": [{"formula": "NbPd2Au2", "space_group": "C2/m", "share_of_atoms": 0.556, "formation_energy_eV_per_atom": -0.324, "structure_is_by_analogy": true}, {"formula": "Au", "share_of_atoms": 0.444}], "energy_above_that_mixture_meV_per_atom": 49}, "structure": {"cell": {"a": 12.53, "b": 3.948, "c": 6.496, "beta": 108.91}, "sites": [["Nb", "2a", 0, 0, 0], ["Pd", "4i", 0.4496, 0, 0.6768], ["Au", "4i", 0.1089, 0, 0.6725], ["Au", "4i", 0.2183, 0, 0.3355], ["Au", "4i", 0.3383, 0, 0.9935]], "relaxed_in": "r²SCAN", "before_relaxation": {"source": "a calculated one from the Alexandria database", "space_group": "C2/m", "cell": {"a": 12.617, "b": 3.977, "c": 6.572, "beta": 108.75}, "sites": [["Nb", "2a", 0, 0, 0], ["Pd", "4i", 0.4493, 0, 0.6773], ["Au", "4i", 0.1088, 0, 0.6714], ["Au", "4i", 0.2188, 0, 0.3352], ["Au", "4i", 0.338, 0, 0.9943]]}}, "notes_on_the_results": {"notes": ["No lower state came from starting with parallel or opposed spins."]}, "run_times": {"relaxation_and_ground_state": ["The learned potential PET-MAD, first guess at the structure, which DFT may not use (9 atoms): 13 s on 4 vCPUs (AMD EPYC).", "Our DFT code, r²SCAN single point, 6 runs (9 atoms): from 14 s (225 k-points, light settings) to 18 s (288 k-points, light settings) on 4 vCPUs (AMD EPYC), summing to 97 s.", "Our DFT code, r²SCAN single point, 8 runs: from 8 s (9 atoms, 225 k-points, spin-polarised, light settings) to 44 s (18 atoms, 144 k-points, spin-polarised, light settings) on 16 vCPUs (AMD EPYC), summing to 2.8 min.", "Our DFT code, r²SCAN relaxation, 2 runs (9 atoms, 5 steps): 15 s (270 k-points) and 23 s (640 k-points) on 16 vCPUs (AMD EPYC).", "Our DFT code, r²SCAN single point with band energies (9 atoms, 300 k-points, bands at 428 k-points): 23 s on 16 vCPUs (AMD EPYC).", "Our DFT code, r²SCAN single point with density of states (9 atoms, 135 k-points, 1,080-point k-mesh for the density of states): 9 s on 16 vCPUs (AMD EPYC).", "Our DFT code, r²SCAN+SOC single point with density of states (9 atoms, 135 k-points, 1,080-point k-mesh for the density of states): 42 s on 16 vCPUs (AMD EPYC).", "Together these used 82 vCPU-minutes."]}}